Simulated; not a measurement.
{"formula": "LiTlBiCl5", "space_group": "C2/c", "property": "relaxed structure and formation energy", "method": {"name": "r²SCAN+rVV10", "program": "dft"}, "notes": ["A learned potential took the relaxation's first steps, and DFT finished it. No distortion of lower symmetry was looked for, except any that an order of spins or orbitals brings, so the crystal may be unstable against one.", "The values with spin–orbit coupling rest on a further run, with no atom moved. All the others leave it out. In our tests on four compounds of Pb, formation energies lay 0.12 eV per atom below measured enthalpies on average without the coupling, and 0.03 below with it.", "The hull is built from a list of measured and predicted phases of these elements, in the same method. Most of those were relaxed by a learned potential and then loosely by DFT, which in a few left the potential's cell as it was.", "Without spin–orbit coupling, which lowers free atoms of Tl, Pb, Bi and Po, the cohesive energy is too high.", "A label such as Cl1 counts that element's sites, in the structure's order.", "The formation energy is relative to bcc Li, hcp Tl, rhombohedral Bi and Cl₂ molecules.", "Our list of phases has no other structure of this formula, so none was compared.", "Without spin–orbit coupling, the gap in r²SCAN+rVV10 of a compound of Pb, Bi or Po can be far wider than the real one, as it is in PbTe and Bi₂Te₃.", "With spin–orbit coupling a gap in r²SCAN+rVV10 is usually too narrow, so it needn't be nearer the real one than the gap without."], "structure": {"cell": {"a": 8.53, "b": 11.978, "c": 9.698, "beta": 110.66}, "sites": [["Li", "4e", 0, 0.3124, 0.25], ["Tl", "4e", 0, 0.6339, 0.25], ["Bi", "4a", 0, 0, 0], ["Cl", "4e", 0, 0.9007, 0.25], ["Cl", "8f", 0.1215, 0.201, 0.1176], ["Cl", "8f", 0.1821, 0.4262, 0.449]], "relaxed_in": "r²SCAN+rVV10", "before_relaxation": {"source": "a calculated one from the Alexandria database", "space_group": "C2/c", "cell": {"a": 9.008, "b": 12.258, "c": 10.166, "beta": 114.04}, "sites": [["Li", "4e", 0, 0.3066, 0.25], ["Tl", "4e", 0, 0.6442, 0.25], ["Bi", "4a", 0, 0, 0], ["Cl", "4e", 0, 0.9155, 0.25], ["Cl", "8f", 0.1116, 0.2005, 0.1145], ["Cl", "8f", 0.1871, 0.4325, 0.4261]]}}, "values": {"formation_energy_eV_per_atom": -1.427, "energy_above_hull_meV_per_atom": 51, "cohesive_energy_eV_per_atom": 3.06, "band_gap_eV": 3.59, "gap_is_direct": false, "least_direct_gap_eV": 3.69, "density_g_per_cm3": 4.28, "volume_Å3_per_atom": 28.97, "magnetic_order": "none", "formation_energy_with_spin_orbit_eV_per_atom": -1.347, "band_gap_with_spin_orbit_eV": 2.7, "least_direct_gap_with_spin_orbit_eV": 2.76, "dimensions_of_bonding": 3, "is_polar": false, "nearest_neighbours_Å": {"Li–Cl": 2.33, "Bi–Cl": 2.7, "Tl–Cl": 3.13}, "neighbours": {"Li": "4 Cl (2 at 2.33 and 2 at 2.43 Å) [LiCl₄ tetrahedron, angles 100 to 118°]", "Tl": "5 Cl (2 at 3.13, 1 at 3.19 and 2 at 3.20 Å) [4 more Cl at 3.83 to 3.88 Å]", "Bi": "6 Cl (2 at 2.70, 2 at 2.71 and 2 at 2.73 Å) [BiCl₆ octahedron, angles 82 to 98°]", "Cl1": "2 Bi at 2.70 Å (128° apart) and 1 Tl at 3.19 Å", "Cl2": "1 Li at 2.33 Å, 1 Bi at 2.71 Å and 1 Tl at 3.13 Å", "Cl3": "1 Li at 2.43 Å, 1 Bi at 2.73 Å and 1 Tl at 3.20 Å"}, "shortest_distances_of_other_pairs_Å": {"Li–Tl": 3.85}, "lowest_mixture_of_other_formulas": [{"formula": "Tl2BiCl5", "space_group": "Pnma", "share_of_atoms": 0.5, "formation_energy_eV_per_atom": -1.276, "structure_is_from": "Alexandria"}, {"formula": "BiCl3", "space_group": "Cmc2_1", "share_of_atoms": 0.25, "formation_energy_eV_per_atom": -1.23, "structure_is_from": "our own calculations"}, {"formula": "LiCl", "space_group": "Fm-3m", "share_of_atoms": 0.25, "formation_energy_eV_per_atom": -2.126, "structure_is_from": "the Materials Project"}], "energy_above_that_mixture_meV_per_atom": 51}, "notes_on_the_results": {"notes": ["Through its 4 Cl, Li shares an edge with 1 Tl, and corners with 2 Tl and 4 Bi. Through its 5 Cl, Tl shares edges with 1 Li and 2 Bi, and corners with 2 Li and 2 Bi. Through its 6 Cl, Bi shares edges with 2 Tl, and corners with 4 Li, 2 Tl and 2 Bi (Bi–Cl–Bi 128°).", "No moments survive from a start with parallel spins.", "The band gap is indirect, from a point near k = (0, 0.22, 0) to the zone-boundary point k = (0.5, 0.5, 0). The least direct gap lies at a point near k = (0.63, 0.2, −0.02). Here k is in the reciprocal axes of the conventional cell."], "on_the_method": {"known_error": "On compounds with a large volume per atom in our tests, it missed measured formation enthalpies by 0.06 eV per atom and volumes by 1.7% on average. Its competing phases and elements may have used any of our builds. Put on one zero, their energies agreed within 0.13 meV per atom in nine of ten, but about one magnetic run in fifty ended in another state."}}, "run_times": {"relaxation_and_ground_state": ["The learned potential PET-MAD, first guess at the structure, which DFT may not use (16 atoms): 10 s on 4 vCPUs (AMD EPYC).", "r²SCAN+rVV10 single point (16 atoms, 3×3×3 k-mesh, spin-polarised): 15 s on 16 vCPUs (Intel Xeon).", "r²SCAN+rVV10 single point (16 atoms, 16 k-points): 13 s on 4 vCPUs (Intel Xeon).", "r²SCAN+rVV10 relaxation, 2 runs (16 atoms): 11 s (100 k-points, 2 steps) and 12 s (3×3×3 k-mesh, 7 steps) on 16 vCPUs (Intel Xeon).", "r²SCAN+rVV10 single point with band energies, 3 runs (16 atoms, 3×3×3 k-mesh): from 12 s (bands at 57 k-points) to 18 s (bands at 63 k-points) on 16 vCPUs (Intel Xeon), summing to 47 s.", "r²SCAN+rVV10+SOC single point with band energies, 2 runs (16 atoms, 16 k-points): 13 s (with a search for the band edges over many further k-points) and 18 s (bands at 15 k-points) on 16 vCPUs.", "Together these used 32 vCPU-minutes."]}}